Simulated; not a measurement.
{"formula": "Mg2Pb", "space_group": "Fm-3m", "property": "the elastic constants, and the bulk, shear and Young's moduli", "method": {"name": "small strains, starting from the crystal as relaxed in vdW-DF3-opt2", "program": "VASP 6.6.1", "run_in": "vdW-DF3-opt2", "as_run": ["VASP strained the relaxed crystal, in vdW-DF3-opt2."], "in_general": "The cell is strained slightly along each independent direction, its atoms are relaxed, and the elastic constants are read from the stresses, in the ground state's own method and magnetic order. The moduli are Hill's means for a dense polycrystal at 0 K. They say how a perfect crystal gives at first, and nothing of when it yields or breaks. Our DFT code, VASP or ABINIT gives the forces and stresses, and our own scripts fit the constants to them. Outside our DFT code they also relax the atoms, and they correct VASP's stress for its cutoff."}, "notes": ["VASP strained the relaxed crystal, in vdW-DF3-opt2."], "values": {"bulk_modulus_in_GPa": 36, "shear_modulus_in_GPa": 24, "Young's_modulus_in_GPa": 59}, "structure": {"cell": {"a": 6.867}, "sites": [["Mg", "8c", 0.25, 0.25, 0.25], ["Pb", "4a", 0, 0, 0]], "relaxed_in": "vdW-DF3-opt2", "starting_structure": "a measured one from the Crystallography Open Database"}, "notes_on_the_results": {"notes": ["Elastic constants in GPa (atoms relaxed under strains of about 2%): C₁₁ = 62.8, C₁₂ = 23.3, C₄₄ = 27.6.", "A polycrystal, by Hill's mean: bulk modulus 36.4 GPa, shear modulus 24.1 GPa, Young's modulus 59.3 GPa, Poisson's ratio 0.23."]}, "run_times": {"this_calculation": ["The learned potential PET-OMat, finite-difference Hessian to precondition DFT's relaxation, 2 runs (3 atoms): 9 s each on 4 vCPUs (AMD EPYC).", "VASP, vdW-DF3-opt2 relaxation in a fixed cell for the elastic constants, 2 runs (3 atoms, 15×15×15 k-mesh, 3 steps): 3.9 to 8.4 min each on 16 vCPUs (AMD EPYC).", "Together these used 3.3 vCPU-hours."]}}